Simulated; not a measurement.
{"formula": "Ba3Pd2Sb3", "space_group": "Cmcm", "property": "Bader charges", "method": {"name": "r²SCAN+rVV10, with Bader's analysis of the density", "program": "our DFT code", "known_error": "In our tests on over 100 crystals, our DFT code's and VASP's mean charges of an element differed by 0.01 e in the median, and by about 0.3 e at most, in perchlorates, where our DFT code's match a calculation with all the electrons."}, "notes": ["Sites are numbered by element in the order of the structure's list, and are given only where an element's atoms differ by 0.05 e or more.", "A Bader charge is not an oxidation state: in a salt it's usually smaller, and in an alloy it also counts how the atoms share the space.", "Our own script averages the atoms' charges, and gives any maximum of the density on a bond between two like atoms of a non-metal or metalloid to those atoms.", "Electrons between the atoms, as in an electride, count as an atom's unless the density has a maximum there.", "The values leave out spin–orbit coupling."], "values": {"mean_charges_e": {"Ba": 1.29, "Pd": -0.73, "Sb": -0.8}, "charges_of_unlike_sites_e": {"Ba1": 1.24, "Ba2": 1.31, "Sb1": -1.03, "Sb2": -0.69}, "mean_basin_volumes_Å3": {"Ba": 28.7, "Pd": 26.9, "Sb": 37.4}}, "structure": {"cell": {"a": 4.579, "b": 12.463, "c": 17.661}, "sites": [["Ba", "4c", 0, 0.062, 0.25], ["Ba", "8f", 0, 0.3551, 0.0942], ["Pd", "8f", 0, 0.3545, 0.6248], ["Sb", "4c", 0, 0.7735, 0.25], ["Sb", "8f", 0, 0.0826, 0.0567]], "relaxed_in": "r²SCAN+rVV10", "starting_structure": "a calculated one from the Alexandria database"}, "ground_state": {"method": "r²SCAN+rVV10", "program": "our DFT code", "energy_above_hull_meV_per_atom": 20, "magnetic_order": "none"}, "run_times": {"this_property": ["Our DFT code, r²SCAN+rVV10 single point with Bader charges (16 atoms, 192 k-points): 38 s on 16 vCPUs (AMD EPYC)."]}}